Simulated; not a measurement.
{"formula": "MgSnTeO6", "space_group": "P-31c", "property": "orbital make-up of the electronic states", "method": {"name": "r²SCAN, with Löwdin's projections of the states", "program": "our DFT code", "known_error": "In our tests on 61 crystals, our DFT code and VASP agreed within 0.05 eV on a centre and 1 point on a share nine times in ten, but another choice of orbitals often changes a share by 10 to 60% of itself, and typically moves a centre by 0.1 eV, or by 0.3 for an early metal's d and 0.7 for a metal's p."}, "notes": ["Our DFT code projects the states on free atoms' orbitals, made orthogonal by Löwdin's method, and our own script averages over energy, so counts and shares are approximate.", "A shell's centre is the mean energy of the middle 80% of its filled states, over all its element's atoms, and its marks are the means around their 10% and 90% points. Its count includes its share of the bonds, so a formally empty shell has one too.", "What a shell has below the lowest energy that is counted, as in the 2s bands of N, O and F, is left out, so its count can be short.", "Energies are from the valence-band top, and states are counted down to −12 eV, or −17 for Sn 5s and Te 5s. A shell may have gaps between its marks, so its centre is a mean and needn't be a level. Weight in a distant band can pull a mark far out, and the centre too.", "The shares of the highest filled and the lowest empty state are means over any states that are degenerate with them. Those within 0.3 eV can differ, since a flatter band nearby can outweigh that state.", "The rest of the states lies in shells that aren't named, such as most elements' outer s, or in no orbital, as between the atoms. Most metals' empty p shells aren't projected on, so their neighbours' counts and shares take in part of that weight.", "These states are calculated without spin–orbit coupling, which would split Sn 5p and Te 5p.", "The remaining notes are on the crystal's structure and ground state.", "The gap of an oxide of Zn, Cd, In or tetravalent Sn in r²SCAN is often half the real one."], "structure": {"cell": {"a": 5.089, "c": 8.858}, "sites": [["Mg", "2c", "1/3", "2/3", 0.25], ["Sn", "2b", 0, 0, 0], ["Te", "2d", "2/3", "1/3", 0.25], ["O", "12i", 0.0181, 0.3511, 0.63]], "relaxed_in": "r²SCAN", "starting_structure": "a calculated one from the Alexandria database"}, "values": {"filled_shells": {"Sn 5s": {"electrons_per_atom": 0.6, "centre_eV": -6.84, "lower_mark_eV": -9.4, "upper_mark_eV": -3.9}, "Sn 5p": {"electrons_per_atom": 0.9, "centre_eV": -4.36, "lower_mark_eV": -7.4, "upper_mark_eV": -2.4}, "Te 5s": {"electrons_per_atom": 0.7, "centre_eV": -9.54, "lower_mark_eV": -10.2, "upper_mark_eV": -7.5}, "Te 5p": {"electrons_per_atom": 1.2, "centre_eV": -5.37, "lower_mark_eV": -7.0, "upper_mark_eV": -3.4}, "O 2p": {"electrons_per_atom": 5.1, "centre_eV": -2.38, "lower_mark_eV": -5.9, "upper_mark_eV": -0.4}}, "shares_within_0.3_eV_of_the_valence_band_top_percent": {"O 2p": 98, "the rest": 1}, "shares_within_0.3_eV_of_the_conduction_band_bottom_percent": {"O 2p": 28, "Sn 5s": 25, "Te 5s": 16, "the rest": 30}, "shares_of_the_highest_filled_state_percent": {"O 2p": 99, "the rest": 1}, "shares_of_the_lowest_empty_state_percent": {"Sn 5s": 26, "O 2p": 25, "Te 5s": 17, "the rest": 33}}, "ground_state": {"method": "r²SCAN", "program": "our DFT code", "energy_above_hull_meV_per_atom": 57, "magnetic_order": "none"}, "notes_on_the_results": {"notes": ["The remaining notes are on the crystal's structure and ground state.", "The crystal lies 57 meV per atom above another structure of this formula, one built by analogy with a form of MnSnTeO₆, in space group P321."]}, "run_times": {"this_property": ["Our DFT code, r²SCAN single point with density of states (18 atoms, 108 k-points, 1,183-point k-mesh for the density of states): 11 s on 16 vCPUs (AMD EPYC)."]}}